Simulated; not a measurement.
{"formula": "Mg4Pd2Ga3", "space_group": "C2/m", "property": "orbital make-up of the electronic states", "method": {"name": "r²SCAN, with Löwdin's projections of the states", "program": "our DFT code", "known_error": "In our tests on 61 crystals, our DFT code and VASP agreed within 0.05 eV on a centre and 1 point on a share nine times in ten, but another choice of orbitals often changes a share by 10 to 60% of itself, and typically moves a centre by 0.1 eV, or by 0.3 for an early metal's d and 0.7 for a metal's p."}, "notes": ["Our DFT code projects the states on free atoms' orbitals, made orthogonal by Löwdin's method, and our own script averages over energy, so counts and shares are approximate.", "A shell's centre is the mean energy of the middle 80% of its filled states, over all its element's atoms, and its marks are the means around their 10% and 90% points. Its count includes its share of the bonds, so a formally empty shell has one too.", "Energies are from the Fermi level, and states are counted down to −12 eV, or −17 for Ga 4s and Ga 4p. A shell may have gaps between its marks, so its centre is a mean and needn't be a level. Weight in a distant band can pull a mark far out, and the centre too.", "Densities of states are of both spins, and are converged to about 5%, except beside narrow peaks and in dips. Those at the Fermi level are averaged over about 0.1 eV, so beside a steep edge they take in its tail.", "The rest of the states lies in shells that aren't named, such as most elements' outer s, or in no orbital, as between the atoms. Most metals' empty p shells aren't projected on, so their neighbours' counts and shares take in part of that weight."], "structure": {"cell": {"a": 13.689, "b": 4.288, "c": 5.52, "beta": 98.71}, "sites": [["Mg", "4i", 0.2154, 0, 0.1874], ["Mg", "4i", 0.4113, 0, 0.6237], ["Pd", "4i", 0.4053, 0, 0.1065], ["Ga", "2a", 0, 0, 0], ["Ga", "4i", 0.1454, 0, 0.6745]], "relaxed_in": "r²SCAN", "starting_structure": "a calculated one from the Alexandria database"}, "values": {"filled_shells": {"Pd 4d": {"electrons_per_atom": 9.4, "centre_eV": -3.83, "lower_mark_eV": -5.0, "upper_mark_eV": -2.5}, "Ga 4s": {"electrons_per_atom": 1.4, "centre_eV": -6.56, "lower_mark_eV": -8.9, "upper_mark_eV": -2.0}, "Ga 4p": {"electrons_per_atom": 2.9, "centre_eV": -2.92, "lower_mark_eV": -6.3, "upper_mark_eV": -0.6}}, "states_at_the_fermi_level_per_eV_per_atom": 0.26, "mean_states_per_eV_per_atom_in_ranges_from_the_fermi_level": {"−1.5 to 0 eV": 0.33, "−0.3 to 0 eV": 0.26, "0 to 0.3 eV": 0.26, "0 to 1.5 eV": 0.29}, "shares_at_the_fermi_level_percent": {"Ga 4p": 57, "Pd 4d": 12, "Ga 4s": 6, "the rest": 25}, "states_at_the_fermi_level_per_eV_per_atom_of_its_element": {"Pd 4d": 0.14, "Ga 4s": 0.049, "Ga 4p": 0.44}}, "ground_state": {"method": "r²SCAN", "program": "our DFT code", "energy_above_hull_meV_per_atom": 21, "magnetic_order": "none"}, "notes_on_the_results": {"notes": ["Within 1.5 eV of the Fermi level the density of states, per eV and atom and averaged over about 0.1 eV, is highest (0.41) at −0.70 eV. Within 1.5 eV of the Fermi level it is lowest (0.26) at −0.30 eV."]}, "run_times": {"this_property": ["Our DFT code, r²SCAN single point with density of states (9 atoms, 567 k-points, 3,072-point k-mesh for the density of states): 44 s on 16 vCPUs (AMD EPYC)."]}}